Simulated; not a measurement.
{"formula": "Ru2RhAl3", "space_group": "P4/mmm", "property": "optical response and colour of a metal", "method": {"name": "r²SCAN", "program": "dft", "known_error": "In our tests on 21 metals, its reflectance near 633 nm missed the measured one by 4 percentage points in the median, but by 19 to 28 in copper, TiN and AuAl₂, and in an earlier test by 38 in VN."}, "notes": ["The spectrum is that of independent particles, without local fields or spin–orbit coupling. The free electrons' damping isn't calculated, but taken as 0.1 eV. The transitions between bands are smeared by 0.1 eV, and their lifetimes, which would smooth peaks and dips, are left out.", "A reflectance is a flat surface's at normal incidence, and the colour is that of its mirror reflection in daylight. They and ε are means over polarisations. The film is free-standing and has that mean ε, and the sunlight is AM1.5G. The sphere is far smaller than the wavelength, and a value for a range is a mean over photon energy. The dip is the lowest clear local minimum from 390 to 750 nm, and its place is only rough.", "The lowest plasmon is taken as the first energy at which ε₁ rises through zero with an ε₂ under 2, or under 5 if that zero is sharp. The strongest peak of energy loss can lie far higher. Over 8 eV ε₁ often grazes zero, so the plasmon can be many eV wide, and another zero could have counted. Its energy hasn't been tested against measurement."], "caution": "The crystal's structure or ground state is in some doubt; see the notes after the results.", "structure": {"cell": {"a": 2.977, "c": 8.959}, "sites": [["Ru", "2g", 0, 0, 0.333], ["Rh", "1a", 0, 0, 0], ["Al", "1d", 0.5, 0.5, 0.5], ["Al", "2h", 0.5, 0.5, 0.1709]], "relaxed_in": "r²SCAN", "starting_structure": "a calculated one from the Open Quantum Materials Database"}, "values": {"unscreened_plasma_energy_of_free_electrons_eV": 6.45, "least_unscreened_plasma_energy_over_polarisations_eV": 5.87, "polarisation_of_plasmon_and_onset": "across c", "lowest_plasmon_eV": 20.89, "interband_onset_eV": null, "reflectance_percent": {"450 nm": 40, "550 nm": 36, "633 nm": 40, "650 nm": 43}, "permittivity_at_633_nm": {"ε1": -1.1, "ε2": 7.3}, "dip_in_reflectance": {"wavelength_nm": 570, "reflectance_percent": 36}, "interband_ε2": {"0.5 eV": 41, "0.75 eV": 17, "1 eV": 11, "1.25 eV": 8.6, "1.5 eV": 7.2, "2 eV": 6.9, "3 eV": 9.9, "5 eV": 5.6}, "plasmonic_quality_−ε1/ε2_at_633_nm": 0.16, "colour_CIELAB": {"L*": 67, "a*": 3, "b*": -3, "C*": 4}, "sunlight_absorbed_by_an_opaque_piece_percent": 39, "daylight_through_a_10_nm_film_percent": 45, "width_of_hyperbolic_range_eV": 0.0, "absorption_of_a_small_sphere_in_water_um2_per_um3": {"400 to 700 nm": 22, "700 to 1350 nm": 8.4}, "mean_interband_ε2_from_800_to_2500_nm": 14}, "ground_state": {"method": "r²SCAN", "program": "dft", "energy_above_hull_meV_per_atom": 13, "magnetic_order": "none"}, "notes_on_the_results": {"notes": ["The free electrons' plasma energy is 6.45 eV (6.7 across c and 5.9 along c). The plasmon is given for light polarised across c, where the crystal conducts best. That polarisation's ε₁ first rises through zero at 2.09 eV, but with an ε₂ of 8.1 that is too damped to count as a plasmon. The lowest zero that is sharp, or has little loss, is the plasmon at 20.89 eV.", "Up to 8 eV, the mean ε₂ of the transitions between bands has local peaks of 11 at 2.8 eV and 8.7 at 7.1 eV. For light polarised across c, the ε₂ of the transitions between bands is already over 1 at 0.3 eV, the lowest energy that is looked at, so no onset is given. A clear window, in which it stays under 1 just above the plasmon, is looked for only where the plasmon lies under 5 eV.", "At 633 nm, by axis, ε is −2.0 + 8.1i across c and 0.51 + 5.8i along c. Depending on the polarisation, it reflects 45% across c and 31% along c, a contrast of 13 points by the unrounded values.", "Between 0.5 and 5 eV, a small sphere of it in water absorbs with its most prominent peak at 1.83 eV, where its cross-section for each volume is 27 μm² per μm³ and ε is −2.6 + 5.3i for the polarisation that absorbs most. By 5 eV that cross-section has risen further, to 65. The sphere's plasmon needs ε₁ near −3.5 and a small ε₂.", "From 4.56 eV to 5.13 eV, ε₁ is negative for one polarisation and positive for another, and that is the widest of several such stretches. But to count as hyperbolic it has to be larger in size than ε₂ in both, and no such range is 0.05 eV wide. Within that stretch it comes nearest at 4.80 eV, where ε is 0.78 + 6.0i across c and −1.0 + 6.5i along c.", "The remaining notes are on the crystal's structure and ground state.", "Another structure of this formula, one built by analogy with a form of LiRu₂Al₃, in space group Cmmm, lies 6 meV per atom below the crystal."]}, "run_times": {"this_property": ["r²SCAN single point with independent-particle optics (6 atoms, 726 k-points, 363-point k-mesh for the optics, 71 bands, k·p interpolation between the k-points): 40 s on 4 vCPUs (AMD EPYC)."]}}